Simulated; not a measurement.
{"formula": "Pd5Ag2Au2", "space_group": "P-1", "property": "Bader charges", "method": {"name": "r²SCAN, with Bader's analysis of the density", "program": "our DFT code", "known_error": "In our tests on over 100 crystals, our DFT code's and VASP's mean charges of an element differed by 0.01 e in the median, and by about 0.3 e at most, in perchlorates, where our DFT code's match a calculation with all the electrons."}, "notes": ["A Bader charge is not an oxidation state: in a salt it's usually smaller, and in an alloy it also counts how the atoms share the space.", "Our own script averages the atoms' charges, and gives any maximum of the density on a bond between two like atoms of a non-metal or metalloid to those atoms.", "Electrons between the atoms, as in an electride, count as an atom's unless the density has a maximum there.", "The values leave out spin–orbit coupling."], "structure": {"cell": {"a": 4.892, "b": 4.898, "c": 6.322, "alpha": 82.95, "beta": 75.01, "gamma": 80.06}, "sites": [["Pd", "1a", 0, 0, 0], ["Pd", "2i", 0.1085, 0.2244, 0.557], ["Pd", "2i", 0.2189, 0.4465, 0.1119], ["Ag", "2i", 0.331, 0.668, 0.6683], ["Au", "2i", 0.4409, 0.889, 0.2217]], "relaxed_in": "r²SCAN", "starting_structure": "a calculated one from the Alexandria database"}, "values": {"mean_charges_e": {"Pd": -0.01, "Ag": 0.2, "Au": -0.16}, "mean_basin_volumes_Å3": {"Pd": 15.6, "Ag": 15.0, "Au": 17.7}}, "ground_state": {"method": "r²SCAN", "program": "our DFT code", "energy_above_hull_meV_per_atom": 9, "magnetic_order": "none"}, "run_times": {"this_property": ["Our DFT code, r²SCAN single point with Bader charges (9 atoms, 600 k-points): 21 s on 16 vCPUs (AMD EPYC)."]}}